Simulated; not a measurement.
{"step": "SiI3N(C(CH3)(NCH3))(CH3)* → Me-amd* + SiI3*", "abbreviations": {"Me-amd": "N,N'-dimethylacetamidinate, C4H9N2"}, "face": "ScSi(010)", "about": "Part of a network of reactions for the thermal atomic layer deposition of ScSi on itself. The slab was cut from the crystal at rev-vdW-DF2's lattice (a = 3.975, b = 9.870, c = 3.658 Å), and is 7.6 Å thick, with its lowest 50% of atoms held and Sc and Si outermost. In rev-vdW-DF2 it had the lowest surface energy of 26 endings of 9 low-index faces that aren't polar, each in its smallest cell, at chemical potentials midway between those of the film's equilibria with its two neighbouring solids. In rev-vdW-DF2's tests of this slab with Cl, CO and an adatom, a finer k-mesh than the energies' moved an energy of adsorption by up to 0.01 eV (0.6%), a wider cell (where the site was the same) by 0.007 eV (0.3%), and more held layers by 0.02 eV (1.1%), where the percentages are of those energies' mean size. Its low work function can bring the program's warning of density in the vacuum, but 7.5 Å more vacuum moved the energies of HN(CH₃)₂, CH₃ and Br by at most 0.001 eV (0.1% of their binding).", "method": "Plane-wave PAW DFT in our DFT code. rev-vdW-DF2 made the structures and vibrations, from starts that learned potentials proposed, and r²SCAN+rVV10, optB88-vdW and RPBE are single points on those structures. optB88-vdW is close kin to rev-vdW-DF2, so their agreement shows little, and RPBE has no dispersion, so it binds large fragments too weakly. A star marks what is adsorbed. Each fragment is alone in its cell on a clean face, where a film that grows is crowded and rough. Energies are electronic, with no zero-point energy unless they say so. The slab is Sc44Si44, with its lowest 44 atoms held, in a cell of 1.60 nm² by 27.5 Å, with a dipole correction. Its k-mesh is 2×2 shifted for structures and 2×2 shifted for energies, which are extrapolated from a Gaussian smearing of 0.2 eV. Each energy had a search for lower electronic states. rev-vdW-DF2's also tested for a magnet, and the other methods have spin only where it found one. Wavenumbers are with the slab held still, so by the reduced mass the stretch of a bond to one of its atoms is too low, by up to about half where that atom is much the lighter. Reactants and products are each at their lowest found, and apart, from runs that aren't among those timed here. For a metal complex that any cycle doses, a whole silane, H2, O2, O3 and N2O, that is only among the forms in which it lands from the gas. Free molecules and solids were relaxed in rev-vdW-DF2 too, in cells and meshes of their own, and each method has one cutoff for them and the slab. Atoms count as bonded within 1.22 times the sum of their covalent radii plus 0.1 Å, and hollows of different stacking aren't told apart.", "search": "The learned potential PET-MAD began 36 scans and 80 guesses with the bonds half made, and refined the lowest. Another learned potential climbed from 32 copies of the lowest tops. DFT tried 3 of the lowest paths, and a lower one may exist. Moves between sites and conformers are taken to be faster than the step. One calculator jumped between all these structures, which is the likely cause of any warning on its trajectory's energy.", "known_errors": ["Against 15 barriers of small molecules on Ru, Rh, Ir and NiAl, derived from measurements (three are those of functionals that match molecular beams, one of them RPBE), the mean absolute error was 0.41 eV (46% of the mean size) in rev-vdW-DF2, 0.50 (55%) in r²SCAN+rVV10, 0.35 (39%) in optB88-vdW and 0.16 (18%) in RPBE. On average rev-vdW-DF2 put the 7 from the gas 0.56 eV (77%) too low, the 5 splittings on the surface 0.29 eV (31%) too low and the 3 recombinations 0.28 eV (22%) too high. In rev-vdW-DF2, 29 differences between them of over 0.2 eV (0.87 on average) were 58% off, and 86% had the right sign. So rev-vdW-DF2 missed our pass mark (0.2 eV and 25%, with differences under 50% off and 85% right in sign). RPBE met it. Trends between faces are barely tested. No measured case had a halogen, a precursor or a large ligand, or was on Mo or a silicide.", "A random 162 steps were searched again on PET-MAD alone, about three times as hard and from another seed. In rev-vdW-DF2 its top was over 0.1 eV lower (about 14% of a typical barrier) in 24, and that much higher in 11. Only 10 of the lower ones were converged saddles that lead to the products, and those were at most 0.5 eV lower.", "As a test of the program alone, VASP made r²SCAN+rVV10 single points on the same structures for 1099 steps of smaller fragments without spin. Its barriers differed from our DFT code's by a mean 0.004 eV (0.6% of their mean size), and by at most 0.03."], "outcome": "On the lowest proposed path DFT couldn't converge this step's saddle, so the barrier is only an estimate, which may be too high or too low. The top is no stationary point: DFT relaxed it with its reacting coordinates held where PET-MAD's path was highest, and with springs on any other bond within the adsorbate that was about to part. Its distances from the slab were held too, as a first relaxation slid away from that point or was otherwise unsound. ", "in_rev-vdW-DF2": {"apart": {"Me-amd*": "N to 1 Sc (×2)", "SiI3*": "I to 2 Sc; Si to 1 Sc; I to 1 Sc"}, "at_the_top": {"bonds_to_the_slab_Å": {"N5–Sc(s)": [2.26], "C7–Sc(s)": [2.7], "H10–Sc(s)": [2.27], "I17–Sc(s)": [3.08, 3.1]}, "own_bonds_Å": {"C1–N5": 1.47, "N5–C6": 1.3, "C6–C7": 1.5, "C6–N11": 1.41, "N11–C12": 1.47, "N11–Si16": 1.75, "Si16–I17": 3.01, "Si16–I18": 2.51, "Si16–I19": 2.6}, "bader_charge_e": -1.17, "bader_charges_e": {"C1": 0.3, "N5": -1.2, "C6": 0.96, "C7": -0.07, "N11": -1.42, "C12": 0.33, "Si16": 1.35, "I17": -0.57, "I18": -0.48, "I19": -0.49}, "work_function_eV": {"clean": 2.94, "with_it": 4.08}, "d_band_centre_of_the_bonded_atoms_when_clean_eV": 1.38, "largest_move_of_a_slab_atom_Å": 0.21, "wavenumbers_cm-1": "77i 33i 17i 8 16 22 35 42 49 74 79 84 101 118 138 164 177 180 243 276 290 335 343 375 441 476 603 640 831 914 1024 1027 1053 1075 1088 1129 1147 1222 1310 1371 1378 1394 1400 1417 1435 1445 1478 1533 2705 2774 2895 2899 2955 2959 2997 3022 3026", "structure_Å": "C1 0.00 0.00 3.07; H2 -0.65 0.87 3.27; H3 0.81 0.34 2.40; H4 0.43 -0.34 4.02; N5 -0.75 -1.07 2.40; C6 -1.59 -1.74 3.14; C7 -2.44 -2.84 2.56; H8 -3.35 -2.35 2.13; H9 -2.82 -3.51 3.35; H10 -1.86 -3.44 1.83; N11 -1.76 -1.46 4.51; C12 -1.32 -2.48 5.46; H13 -1.93 -3.40 5.42; H14 -0.27 -2.74 5.29; H15 -1.41 -2.06 6.48; Si16 -3.07 -0.31 4.59; I17 -4.20 1.64 2.60; I18 -2.55 1.19 6.54; I19 -5.26 -1.61 5.11; Sc(s) -0.24 -1.02 0.20; Sc(s) -3.14 -3.14 -0.03; Sc(s) -2.57 2.26 0.06; Sc(s) -5.43 0.15 0.17"}}, "notes": ["SiI3N(C(CH3)(NCH3))(CH3)* has no energy, as it relaxed to SiN(C(CH3)(NCH3))(CH3)* + 3 I*.", "Whatever has over nine atoms other than H is in a wider cell than the rest. Each energy is taken against its own cell's clean slab."], "doubts": ["Some of these results are doubtful; see the notes after them."], "notes_on_the_results": {"doubts": ["On PET-MAD the molecule broke as it landed in 111 of 112 tries, so it probably also has a faster way to split than this one."]}, "run_times": ["a search for a fragment's poses with the learned potential PET-MAD (107 atoms): 2,645 s on 16 vCPUs (Intel Xeon).", "a search for a step's saddles with the learned potential PET-MAD (107 atoms): 3,250 s on 16 vCPUs (Intel Xeon).", "rev-vdW-DF2 search for a saddle and its ends in our DFT code, with the learned potential PET-MAD choosing the steps (107 atoms): 4,792 s on 16 vCPUs (Intel Xeon).", "rev-vdW-DF2 relaxation of a slab in our DFT code (88 atoms): 95 s on 16 vCPUs (Intel Xeon).", "rev-vdW-DF2 single point on a slab in our DFT code, with a search for lower electronic states, 3 runs (88 to 107 atoms): 34 to 318 s each on 16 vCPUs (AMD EPYC).", "r²SCAN+rVV10 single point on a slab in our DFT code, with a search for lower electronic states, 2 runs (88 to 107 atoms): 173 to 187 s each on 16 vCPUs (AMD EPYC, Intel Xeon).", "optB88-vdW single point on a slab in our DFT code, with a search for lower electronic states, 2 runs (88 to 107 atoms): 49 to 59 s each on 16 vCPUs (AMD EPYC).", "RPBE single point on a slab in our DFT code, with a search for lower electronic states, 2 runs (88 to 107 atoms): 35 to 48 s each on 16 vCPUs (AMD EPYC, Intel Xeon).", "searches for saddles and their ends with a learned potential, and not DFT (107 atoms): 63 s on one shared H100.", "rev-vdW-DF2 relaxation of a held top in our DFT code, with the learned potential PET-MAD choosing the steps (107 atoms): 267 s on 16 vCPUs (Intel Xeon).", "rev-vdW-DF2 force constants of an adsorbate by finite differences in our DFT code, 4 runs (107 atoms): 487 to 1,518 s each on 16 vCPUs (AMD EPYC, Intel Xeon)."]}